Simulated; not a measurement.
{"formula": "Sr5Ga2P6", "space_group": "Pbam", "property": "electric field gradients and quadrupole couplings", "method": {"name": "r²SCAN+rVV10", "program": "dft", "known_error": "In our tests on 74 crystals, 83 quadrupole couplings of various elements lay typically 10% from the measured ones, and within 25% four times in five, though small ones can be far off."}, "notes": ["The gradients are for atoms at rest. Vzz is the tensor's principal value of largest size. A coupling is the size of eQVzz/h, for the isotope's tabulated quadrupole moment Q (Stone, IAEA, INDC(NDS)-0833, 2021). A site's number counts its element's sites in the structure's order."], "caution": "The crystal's structure or ground state is in some doubt; see the notes after the results.", "values": {"sites": {"Sr1": {"Vzz_1e21_V_per_m2": -3.29, "asymmetry": 0.41, "isotope": "87Sr", "quadrupole_coupling_size_MHz": 24.3, "highest_NQR_line_MHz": 3.99}, "Sr2": {"Vzz_1e21_V_per_m2": -2.62, "asymmetry": 0.5, "isotope": "87Sr", "quadrupole_coupling_size_MHz": 19.3, "highest_NQR_line_MHz": 3.16}, "Sr3": {"Vzz_1e21_V_per_m2": 5.05, "asymmetry": 0.38, "isotope": "87Sr", "quadrupole_coupling_size_MHz": 37.2, "highest_NQR_line_MHz": 6.13}, "Ga": {"Vzz_1e21_V_per_m2": 9.28, "asymmetry": 0.1, "Vzz_axis": "at 79° to its shortest bond (to P)", "isotope": "69Ga", "quadrupole_coupling_size_MHz": 38.4, "highest_NQR_line_MHz": 19.2}, "P1": {"Vzz_1e21_V_per_m2": -8.75, "asymmetry": 0.69}, "P2": {"Vzz_1e21_V_per_m2": 11.2, "asymmetry": 0.77}, "P3": {"Vzz_1e21_V_per_m2": 6.99, "asymmetry": 0.46}}}, "structure": {"cell": {"a": 11.736, "b": 13.356, "c": 4.13}, "sites": [["Sr", "2a", 0, 0, 0], ["Sr", "4g", 0.0818, 0.2581, 0], ["Sr", "4g", 0.1754, 0.5153, 0], ["Ga", "4h", 0.1813, 0.7127, 0.5], ["P", "4g", 0.1636, 0.8101, 0], ["P", "4h", 0.0093, 0.4161, 0.5], ["P", "4h", 0.1589, 0.1037, 0.5]], "relaxed_in": "r²SCAN+rVV10", "starting_structure": "a calculated one from the Alexandria database"}, "ground_state": {"method": "r²SCAN+rVV10", "program": "dft", "energy_above_hull_meV_per_atom": 18, "magnetic_order": "none"}, "notes_on_the_results": {"notes": ["Among the atoms of Ga, Vzz lies along 2 different directions.", "By Löwdin's projections, Ga's p orbital along the axis of Vzz holds 0.57 electrons, and the two across it 0.65 each on average. These counts move charge from anions to cations, so they compare only between sites with like neighbours, and to about 0.03 electron. In our tests an imbalance of under 0.2 electron followed the gradient poorly.", "The remaining notes are on the crystal's structure and ground state.", "In r²SCAN+rVV10, a gap as narrow as this crystal's is often half the real one, or less."]}, "run_times": {"this_property": ["r²SCAN+rVV10 single point with electric field gradients (26 atoms, 72 k-points): 18 s on 16 vCPUs (AMD EPYC).", "r²SCAN+rVV10 single point (26 atoms, 72 k-points): 26 s on 16 vCPUs (AMD EPYC).", "Together these used 12 vCPU-minutes."]}}